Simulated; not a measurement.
{"formula": "V4Al5", "space_group": "C2/m", "property": "electric field gradients and quadrupole couplings", "method": {"name": "r²SCAN", "program": "dft", "known_error": "In our tests on 74 crystals, none a known magnet or with a U, 83 quadrupole couplings lay typically 10% from the measured ones, but small ones can be far off, and in four salts with nearly degenerate d orbitals Fe's Mössbauer splittings were mostly 1.6 to 3 times too large."}, "notes": ["The gradients are for atoms at rest. Vzz is the tensor's principal value of largest size. A coupling is the size of eQVzz/h, for the isotope's tabulated quadrupole moment Q (Stone, IAEA, INDC(NDS)-0833, 2021). A site's number counts its element's sites in the structure's order.", "The gradients are those of the magnetic state, whose order, uneven filling of the orbitals or slight distortion can give a site a gradient or an asymmetry that the structure's symmetry forbids. Where it makes a site's atoms differ, the largest is given. An NQR line leaves out the hyperfine field of that order, which would split it.", "The remaining notes are on the crystal's structure and ground state.", "r²SCAN can give a metal moments that are too large, or that the real one lacks, and can choose the wrong order.", "r²SCAN's large moments on V made several metals' volumes over 5% too large in our tests."], "caution": "Some of these results are doubtful; see the notes after them.", "structure": {"cell": {"a": 9.504, "b": 3.36, "c": 8.817, "beta": 109.51}, "sites": [["V", "4i", 0.0113, 0, 0.3366], ["V", "4i", 0.3475, 0, 0.7787], ["Al", "2a", 0, 0, 0], ["Al", "4i", 0.3306, 0, 0.1211], ["Al", "4i", 0.3318, 0, 0.4388]], "relaxed_in": "r²SCAN", "starting_structure": "a calculated one from the Alexandria database"}, "values": {"sites": {"V1": {"Vzz_1e21_V_per_m2": -3.66, "asymmetry": 0.02, "isotope": "51V", "quadrupole_coupling_size_MHz": 4.6, "highest_NQR_line_MHz": 0.985}, "V2": {"Vzz_1e21_V_per_m2": 3.22, "asymmetry": 0.84, "isotope": "51V", "quadrupole_coupling_size_MHz": 4.04, "highest_NQR_line_MHz": 0.801}, "Al1": {"Vzz_1e21_V_per_m2": -3.29, "asymmetry": 0.63, "Vzz_axis": "at 41° to its shortest bond (to V)", "isotope": "27Al", "quadrupole_coupling_size_MHz": 11.7, "highest_NQR_line_MHz": 3.29}, "Al2": {"Vzz_1e21_V_per_m2": -0.69, "asymmetry": 1.0, "isotope": "27Al", "quadrupole_coupling_size_MHz": 2.46, "highest_NQR_line_MHz": 0.65}, "Al3": {"Vzz_1e21_V_per_m2": -1.76, "asymmetry": 0.21, "Vzz_axis": "at 40° to its shortest bond (to V)", "isotope": "27Al", "quadrupole_coupling_size_MHz": 6.22, "highest_NQR_line_MHz": 1.85}}}, "ground_state": {"method": "r²SCAN", "program": "dft", "energy_above_hull_meV_per_atom": 68, "magnetic_order": "antiferromagnetic"}, "notes_on_the_results": {"notes": ["By Löwdin's projections, Al1's p orbital along the axis of Vzz holds 0.95 electrons, and the two across it 0.69 each on average; Al2's p orbital along the axis of Vzz holds 0.82 electrons, and the two across it 0.78 each on average; Al3's p orbital along the axis of Vzz holds 0.89 electrons, and the two across it 0.78 each on average. These counts move charge from anions to cations, so they compare only between sites with like neighbours, and to about 0.03 electron. In our tests such counts followed large changes of a gradient, but not always those of about 10%.", "At V1 and V2, a coarser mesh of k-points may change the gradient by up to a quarter, or by 0.04 × 10²¹ V/m² where it is small.", "Where the asymmetry is near 1, Vzz's sign and axis say little.", "The remaining notes are on the crystal's structure and ground state.", "Against the structure on which the magnetic orders were first compared, the lowest one's relaxation strains the crystal by up to 2.7% and shifts atoms by up to 0.08 Å."]}, "run_times": {"this_property": ["r²SCAN single point with electric field gradients, 2 runs (18 atoms, spin-polarised): 2.0 min (360 k-points) and 3.0 min (700 k-points) on 16 vCPUs (Intel Xeon).", "r²SCAN single point (18 atoms, 360 k-points, spin-polarised): 2.6 min on 16 vCPUs (Intel Xeon).", "Together these used 2.0 vCPU-hours."]}}